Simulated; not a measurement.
{"material": "Ta(110) on CaO(110) (rock salt structure)", "family": "metal films on oxides and halides", "design": {"metal": "Ta(110)", "substrate": "CaO(110)"}, "interface": "Ta(110) on CaO(110) (rock salt structure)", "metal_structure": "bcc", "model": "A clean film on a clean face, at 0 K. It is strained to a common cell with at least six of its atoms to a layer, and never to a smaller one or a multiple of that, even where the two lattices match, so it usually meets the face at many different sites. The work of adhesion is the work to part them, or twice the metal's surface energy if that is less. The contact angle follows from it by the Young–Dupré equation.", "method": "r²SCAN+rVV10 with PAW at 450 eV, in the DFT code. The learned potential PET-MAD searched for the face's reconstruction and the film's placing, and DFT relaxed the lowest that it found, with the ceramic's lower half held and the film's outer layers rigid. There is no dipole correction. Each material's crystal and surface energy, and an insulator's band edges, were calculated once beforehand, and aren't among this design's timed runs.", "check_against_measurements": {"summary": "The work of adhesion was compared with published wetting, mostly read at second hand (Harding 1970, Ogino 1973, Li 1992, Gladkikh 2015, and others). Nearly all is of liquid drops, whose works were divided by 0.78, the median ratio of the liquids' measured tensions to the calculated surface energies. On 46 pairs, changes were 0.73 J/m² off, against 0.84 for predicting none, but changes of substrate alone were no better than predicting none, and Fe, Co and Ni on silica came out about 1 J/m² too low. So the least change is supported only for a change of metal. A single contact angle, fitted to all pairs, does better, at 0.60. Pairs that reacted in the laboratory were left out, though some are allowed here, such as Ti on MgO. The angle was not scored, and the height and the barrier are unchecked. Three pairs that were found later, on Y₂O₃ and BaTiO₃, were missed by 0.4 to 0.6 J/m², and leave those figures nearly as they are. Only 16 of the listed crystals were compared, so the rest are unchecked, as are films of Sb, Bi and compounds.", "properties": {"work of adhesion": {"bar": "missed, with an error in a change of 0.73 J/m² where at most 0.45 was allowed, and 73% of signs right where 80% were needed", "least_change_taken_as_resolved": "0.8 J/m²"}}, "failed": {"a work of adhesion's change between two substrates": "an error in a change of 0.68 J/m², against a bar of 0.45 and 0.60 for predicting no change"}}, "known_limit": "The work to part is the strained film's, while the metal's surface energy is the unstrained one. The contact angle, the cap on the work of adhesion and any interface energy therefore mix the two, and may be biased where the strain changes the film's area by over 5%, as it does in this cell. The size of that bias wasn't calculated.", "work_of_adhesion_J_per_m2": 2.38, "work_to_part_J_per_m2": 2.38, "work_to_part_before_sides_relax_J_per_m2": 3.45, "work_to_part_by_PET_MAD_J_per_m2": 2.15, "given_back_as_sides_relax_J_per_m2": {"film": 0.95, "ceramic": 0.12}, "contact_angle_degrees": 100, "metal_surface_energy_J_per_m2": 2.86, "ceramic_surface_energy_mean_of_both_faces_J_per_m2": 1.89, "first_layer_above_highest_ceramic_atom_angstrom": 2.35, "first_layer_to_nearest_ceramic_atom": {"Ta–Ca": {"least_angstrom": 3.11, "mean_angstrom": 3.15, "film_atoms": 6, "film_atoms_near_the_least": 6, "near_means_within_angstrom": 0.35}, "Ta–O": {"least_angstrom": 2.04, "mean_angstrom": 2.91, "film_atoms": 6, "film_atoms_near_the_least": 3, "near_means_within_angstrom": 0.35}}, "in_the_top_angstrom_of_a_cell_of_the_bare_face": "1 Ca and 1 O", "area_angstrom2": 48.5, "film_principal_strains": [0.0256, 0.0256], "angle_as_laid_between_film_shortest_in_plane_bond_and_face_shortest_repeat_degrees": 15.8, "k_mesh": [4, 3, 1], "electron_barrier_with_HSE06_edges_eV": 1.2, "ceramic_HSE06_gap_on_its_mesh_eV": 5.31, "barrier_range_over_the_middle_atoms_eV": 0.42, "barrier_definition": "The bulk's HSE06 conduction edge, lined up on the electrostatic potential at the slab's middle atoms, less the slab's r²SCAN+rVV10 Fermi level. The range is the span of those atoms' line-ups. That span is between single sites of a thin, relaxed slab, and isn't the mean's error. In 173 test designs the innermost atoms alone moved the mean by at most about 0.25 eV.", "bulk_HSE06_and_r2SCAN_edges_seconds_on_16_CPUs": 8, "structure_relaxed_by_PET_MAD": {"cell_angstrom": [[3.38, 4.78, 0.0], [-6.76, 4.78, 0.0], [0.0, 0.0, 27.08]], "elements": ["Ca", "Ca", "Ca", "O", "O", "O", "Ca", "Ca", "Ca", "O", "O", "O", "Ca", "Ca", "Ca", "O", "O", "O", "Ca", "Ca", "Ca", "O", "O", "O", "Ca", "Ca", "Ca", "O", "O", "O", "Ta", "Ta", "Ta", "Ta", "Ta", "Ta", "Ta", "Ta", "Ta", "Ta", "Ta", "Ta", "Ta", "Ta", "Ta", "Ta", "Ta", "Ta", "Ta", "Ta", "Ta", "Ta", "Ta", "Ta"], "positions_angstrom": [[-1.693, 7.17, 5.5], [1.687, 2.391, 5.5], [-1.693, 2.391, 5.5], [-1.689, 4.779, 5.531], [-5.069, 4.779, 5.531], [1.691, 4.779, 5.531], [-3.379, 4.778, 7.042], [-3.379, 9.558, 7.042], [0.001, 4.778, 7.042], [-3.38, 7.17, 7.043], [-0.001, 2.39, 7.043], [-0.001, 7.17, 7.043], [-1.69, 7.17, 8.796], [1.69, 2.39, 8.796], [-1.69, 2.39, 8.796], [-1.69, 4.78, 8.796], [-5.07, 4.78, 8.796], [1.69, 4.78, 8.796], [-3.397, 4.78, 10.484], [-6.741, 4.782, 10.485], [0.001, 4.781, 10.474], [-3.38, 7.171, 10.483], [0.014, 2.403, 10.474], [-0.015, 7.158, 10.474], [-1.696, 7.146, 12.101], [1.699, 2.415, 12.1], [-1.687, 2.392, 12.036], [-1.753, 4.734, 12.18], [-5.07, 4.784, 12.216], [1.75, 4.832, 12.178], [1.977, 4.953, 14.176], [3.585, 7.471, 14.857], [1.402, 9.388, 14.18], [-1.69, 9.561, 14.238], [-0.208, 6.872, 14.859], [0.002, 11.951, 14.847], [2.749, 3.98, 16.931], [4.574, 6.316, 16.999], [1.689, 7.174, 16.899], [-1.194, 8.035, 16.995], [3.378, 9.562, 16.86], [0.628, 10.37, 16.936], [2.25, 5.58, 19.25], [3.94, 7.969, 19.25], [1.123, 8.766, 19.25], [-1.693, 9.563, 19.25], [-0.567, 6.376, 19.25], [-0.004, 11.952, 19.25], [2.813, 3.986, 21.58], [4.503, 6.376, 21.58], [1.686, 7.173, 21.58], [-1.13, 7.969, 21.58], [3.376, 9.563, 21.58], [0.56, 10.359, 21.58]]}, "structure_relaxed_by_DFT": {"cell_angstrom": [[3.38, 4.78, 0.0], [-6.76, 4.78, 0.0], [0.0, 0.0, 27.08]], "elements": ["Ca", "Ca", "Ca", "O", "O", "O", "Ca", "Ca", "Ca", "O", "O", "O", "Ca", "Ca", "Ca", "O", "O", "O", "Ca", "Ca", "Ca", "O", "O", "O", "Ca", "Ca", "Ca", "O", "O", "O", "Ta", "Ta", "Ta", "Ta", "Ta", "Ta", "Ta", "Ta", "Ta", "Ta", "Ta", "Ta", "Ta", "Ta", "Ta", "Ta", "Ta", "Ta", "Ta", "Ta", "Ta", "Ta", "Ta", "Ta"], "positions_angstrom": [[-1.693, 7.17, 5.5], [1.687, 2.391, 5.5], [-1.693, 2.391, 5.5], [-1.689, 4.779, 5.531], [-5.069, 4.779, 5.531], [1.691, 4.779, 5.531], [-3.379, 4.778, 7.042], [-3.379, 9.558, 7.042], [0.001, 4.778, 7.042], [-3.38, 7.17, 7.043], [-0.001, 2.39, 7.043], [-0.001, 7.17, 7.043], [-1.69, 7.17, 8.796], [1.69, 2.39, 8.796], [-1.69, 2.39, 8.796], [-1.69, 4.78, 8.796], [-5.07, 4.78, 8.796], [1.69, 4.78, 8.796], [-3.402, 4.78, 10.487], [-6.739, 4.78, 10.487], [-0.001, 4.78, 10.495], [-3.38, 7.17, 10.457], [0.009, 2.411, 10.447], [-0.01, 7.149, 10.447], [-1.696, 7.141, 12.083], [1.694, 2.419, 12.083], [-1.69, 2.39, 12.018], [-1.769, 4.728, 12.161], [-5.071, 4.78, 12.159], [1.766, 4.832, 12.16], [2.07, 4.967, 14.172], [3.614, 7.567, 14.842], [1.304, 9.373, 14.174], [-1.692, 9.56, 14.202], [-0.24, 6.774, 14.842], [-0.002, 11.951, 14.817], [2.776, 3.99, 16.884], [4.556, 6.324, 16.918], [1.687, 7.172, 16.82], [-1.18, 8.021, 16.917], [3.378, 9.561, 16.849], [0.6, 10.355, 16.884], [2.251, 5.579, 19.126], [3.941, 7.969, 19.126], [1.124, 8.765, 19.126], [-1.692, 9.562, 19.126], [-0.566, 6.376, 19.126], [-0.002, 11.952, 19.126], [2.814, 3.986, 21.456], [4.504, 6.376, 21.456], [1.688, 7.172, 21.456], [-1.129, 7.969, 21.456], [3.377, 9.562, 21.456], [0.561, 10.359, 21.456]]}, "run_times": ["search of a film's placings with PET-MAD (54 atoms): 35 s on 16 vCPUs (AMD EPYC).", "r²SCAN+rVV10 relaxation of a slab, 5 runs (24 to 54 atoms): 21 to 180 s each on 16 vCPUs (AMD EPYC).", "r²SCAN+rVV10 levels of a slab (54 atoms): 32 s on 16 vCPUs (AMD EPYC)."]}